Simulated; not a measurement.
{"formula": "SrIn2NpBr8", "space_group": "P2/m", "property": "band gap", "method": {"name": "HSE06, without phonons or spin–orbit coupling", "program": "dft", "known_error": "We have no test on such magnets, and in our tests on four magnetic dioxides of actinides HSE06 missed the measured gap by 0.3 eV on average."}, "notes": ["Whether the gap is direct is judged in the zone of the magnetic cell, which is twice as large as the crystal's primitive cell and folds its bands.", "Spin–orbit coupling, which is left out, splits a partly filled f shell, and may change this gap markedly.", "The remaining notes are on the crystal's structure and ground state.", "A partly filled 5f shell has several states in r²SCAN, and a calculation can end in one that is up to 0.1 eV per atom above the lowest, with another gap and another ranking of the magnetic orders.", "The ground state's moments on neptunium are the spins alone, without the orbital moments that spin–orbit coupling brings. The real moments on neptunium, and their order, may be quite different, or they may vanish.", "r²SCAN puts the filled 5f levels of neptunium too high and the empty ones too low, so the real gap may be much wider than r²SCAN's, as it was by 1.5 to 2 eV in our tests of three dioxides.", "r²SCAN+rVV10 can choose the wrong magnetic order, or give one to a crystal that really has none."], "values": {"band_gap_eV": 1.32, "gap_type": "indirect, but nearly direct", "least_direct_gap_eV": 1.33, "band_gap_with_spin_orbit_eV": null}, "structure": {"cell": {"a": 7.372, "b": 8.867, "c": 6.858, "beta": 93.97}, "sites": [["Sr", "1a", 0, 0, 0], ["In", "2l", 0.5, 0.2491, 0.5], ["Np", "1b", 0, 0.5, 0], ["Br", "2m", 0.2368, 0, 0.3755], ["Br", "2n", 0.1911, 0.5, 0.3513], ["Br", "4o", 0.2321, 0.2712, 0.8792]], "relaxed_in": "r²SCAN+rVV10", "starting_structure": "a calculated one from the Alexandria database"}, "ground_state": {"method": "r²SCAN+rVV10", "program": "dft", "energy_above_hull_meV_per_atom": 135, "band_gap_eV": 0.7, "band_gap_with_spin_orbit_eV": 0.69, "magnetic_order": "antiferromagnetic"}, "notes_on_the_results": {"notes": ["HSE06 with spin–orbit coupling isn't set up here for magnets. The change that the coupling makes in r²SCAN+rVV10 would leave a gap of 1.31 eV, but what it does to this partly filled shell there needn't hold in HSE06."]}, "run_times": {"this_property": ["HSE06 single point with band energies (24 atoms, 12 k-points, bands at 6 k-points, spin-polarised): 18 min on 32 vCPUs (Intel Xeon).", "PBEsol+U single point, 2 runs (24 atoms, 4 k-points, spin-polarised): 46 to 99 s each on 4 vCPUs (Intel Xeon).", "PBEsol+U single point (24 atoms, 4 k-points, spin-polarised): 65 s on 16 vCPUs (Intel Xeon).", "PBEsol+U search for the lowest filling of the orbitals (24 atoms, 4 k-points, spin-polarised, light settings): 12 min on 4 vCPUs (Intel Xeon).", "HSE06 single point with band energies, with its SCF unconverged, 2 runs (24 atoms, 12 k-points, bands at 6 k-points, spin-polarised): 3.9 to 7.3 min each on 32 vCPUs (Intel Xeon).", "Together these used 17 vCPU-hours."]}}